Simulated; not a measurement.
{"formula": "Ba3Ag4Sn8", "space_group": "C2/m", "property": "Mössbauer parameters", "of": {"nucleus": "119Sn"}, "method": {"name": "r²SCAN", "program": "dft", "known_error": "In our tests its isomer shifts missed 27 measured ones by 0.12 mm/s on average, and its splittings were typically a quarter off, and too large for tin(II)."}, "notes": ["The parameters are for atoms at rest. Velocities are for the γ ray of 23.87 keV. The splitting has the sign of eQVzz, for the excited level's tabulated quadrupole moment Q of −132 mb (Stone, IAEA, INDC(NDS)-0833, 2021). A site's number counts its element's sites in the structure's order.", "The isomer shift is against CaSnO₃ or SnO₂, from the density at the nucleus by a straight line that is fitted to the measured shifts of 27 sites. How well it ranks similar crystals hasn't been tested.", "Spin–orbit coupling is left out, which can move the gradients at and beside Sn. In our tests it moved some heavy elements' by next to nothing, and Bi's in Bi₂Se₃ by over half."], "structure": {"cell": {"a": 18.37, "b": 6.947, "c": 6.748, "beta": 99.13}, "sites": [["Ba", "2a", 0, 0, 0], ["Ba", "4i", 0.3292, 0, 0.6681], ["Ag", "4h", 0, 0.2105, 0.5], ["Ag", "4i", 0.2097, 0, 0.1628], ["Sn", "4i", 0.1301, 0, 0.4752], ["Sn", "4i", 0.4752, 0, 0.1984], ["Sn", "8j", 0.1622, 0.2578, 0.8321]], "relaxed_in": "r²SCAN", "starting_structure": "a guess, made by putting other elements into another crystal's structure, and relaxing or resizing it with learned potentials"}, "values": {"sites": {"Sn1": {"isomer_shift_mm_per_s": 2.0, "quadrupole_splitting_mm_per_s": 0.99, "Vzz_1e21_V_per_m2": -11.9, "asymmetry": 0.19, "Vzz_axis": "at 35° to its shortest bond (to Ag)"}, "Sn2": {"isomer_shift_mm_per_s": 2.14, "quadrupole_splitting_mm_per_s": 0.68, "Vzz_1e21_V_per_m2": -7.91, "asymmetry": 0.47, "Vzz_axis": "along b"}, "Sn3": {"isomer_shift_mm_per_s": 2.37, "quadrupole_splitting_mm_per_s": 1.26, "Vzz_1e21_V_per_m2": -15.1, "asymmetry": 0.15, "Vzz_axis": "at 48° to its shortest bond (to Ag)"}}, "mean_isomer_shift_mm_per_s": 2.22}, "ground_state": {"method": "r²SCAN", "program": "dft", "energy_above_hull_meV_per_atom": 0, "magnetic_order": "none"}, "notes_on_the_results": {"notes": ["By Löwdin's projections, Sn1's valence shell holds 1.45 s and 2.99 p electrons, of which the p orbital along the axis of Vzz holds 1.16 electrons, and the two across it 0.92 each on average; Sn2's valence shell holds 1.46 s and 2.81 p electrons, of which the p orbital along the axis of Vzz holds 1.02 electrons, and the two across it 0.90 each on average; Sn3's valence shell holds 1.54 s and 2.71 p electrons, of which the p orbital along the axis of Vzz holds 1.05 electrons, and the two across it 0.83 each on average. These counts move charge from anions to cations, so they compare only between sites with like neighbours, and to about 0.03 electron. In our tests such counts followed large changes of a gradient, but not always those of about 10%. In a few test crystals an s electron was worth about +3.6 mm/s of shift, and a p electron −0.4."]}, "run_times": {"this_property": ["r²SCAN single point with electric field gradients, 2 runs (15 atoms): 23 s (243 k-points) and 41 s (480 k-points) on 16 vCPUs (AMD EPYC).", "r²SCAN single point (15 atoms, 243 k-points): 34 s on 16 vCPUs (AMD EPYC).", "Together these used 26 vCPU-minutes."]}}